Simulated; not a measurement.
{"film": "amorphous In–Ga–Zn oxide (In:Ga:Zn = 4:1:1)", "atoms_in_a_cell": {"In": 48, "Ga": 12, "Zn": 12, "O": 102}, "method": "Plane-wave PAW calculations in our DFT code, on periodic amorphous cells of about 72 metal atoms, which a learned potential quenched and r²SCAN relaxed. The other methods are single points there, and the nuclei are at rest. DD-PBE0 has 1/ε∞ of exact exchange, and HISS is a double range-separated hybrid. DD-RSH-CAM has Thomas and Fermi's range here, counting the d shells, which isn't fitted to ε(q) as the published method's is. In the gaps that share is 0.257 and that range 1.28 Å⁻¹, while for ε∞ DD-PBE0's share is 1.11 over r²SCAN's ε∞ of the cell. The structures are from the one k-point (¼, ¼, ¼), and the levels and masses from a 2×2×2 mesh that includes Γ. Permittivities are by perturbation theory, with the field on a shifted 2×2×2 mesh. The middle of the smooth cutoff is at 540 eV, or 510 in the hybrids and 570 in TASK, and the ageing's trials were at 330.", "film's_making": "The film is modelled by 7 cubic, periodic and stoichiometric cells of 174 atoms, with no surface and no hydrogen of their own. A learned potential cooled each from a melt, at 10 K/ps from 1,900 to 700 K, at no pressure. 1 more of this film's cells was dropped for beginning to crystallise. r²SCAN relaxed the cells to zero pressure, though a cube keeps a shear stress of about 1 GPa, and aged them: it put a vacancy (neutral, and +2) or a proton at each O, or a hydride beside each metal atom, relaxed, undid that and relaxed again, and kept any form that was over 0.04 eV lower with no O–O or metal–metal bond. A wider search can still find lower ones. A sputtered or ALD film isn't made so, and its structure may differ.", "definitions": "The gap is from the highest filled level to the lowest empty one. The former is a localised tail state, so it isn't a Tauc gap. An edge's zero is the electrostatic potential within 0.5 Å of the O nuclei, less the free atom's, as a mean. It depends on the PAW datasets, so only changes between films in one method mean anything. Those aren't band offsets, since the zero moves with O's neighbours, as a core level does. The mass is the mean of three at the conduction band's minimum, with no carriers. The ions' part is harmonic and at fixed strain, and one soft mode can raise it greatly, so a film's is its cells' median. A metal atom is bonded to each O within 2.65 Å for In, 2.4 for Ga and 2.5 for Zn. The number of atoms that a state is spread over is the inverse of the sum of their shares' squares. Bragg strength is the mean of the three largest |⟨exp(ik·r)⟩|², and crystal-like atoms are counted by Steinhardt's q₆, each for the more ordered of the cations and the anions. A cell that passed 0.35 or 25% was dropped.", "known_errors": "In one cell of InGaZnO₄, Γ alone gave gaps within 0.05 eV (1.1%) of this mesh's in r²SCAN, TASK, HSE06, PBE0, DD-RSH-CAM and G₀W₀, and finer meshes raised r²SCAN's ε∞ by 0.4%. G₀W₀'s gap there, at Γ, was 21% wider from HSE06 than from r²SCAN. Before any ageing, eight cells of InGaZnO₄ that were three times as large had mean gaps at Γ 11 ± 4% narrower in r²SCAN and 7 ± 2% in HSE06 than eight of this size (with standard errors). So the gap isn't converged in size, probably since a larger cell holds a deeper tail state. In r²SCAN those cells were 1.3 ± 0.8% denser, and their mean bonds 0.1 to 0.2% longer. For ten cells drawn at random across the films, r²SCAN in VASP (at 600 eV, with its own PAW datasets) gave gaps at Γ 1.2 to 2.7% narrower than our DFT code's, and pressures of 0.8 to 1.1 GPa, which our DFT code's stiffnesses turn into 0.8 to 1.2% more volume. With harder datasets, at 750 eV and Γ alone, one of them had −0.6 GPa.", "lab_check": "Against measured films, r²SCAN's densities of InGaZnO₄, In₂O₃ and Ga₂O₃ were 2.3% off and the peaks of six bond lengths 0.9% (root mean squares), within our bars of 5 and 2%. Ten measured gaps, of eight compositions from In:Ga:Zn 1:0:1 to Ga₂O₃, were compared with the nearest of ours. On average HSE06's were 21% too narrow, which misses our bar of 15%, r²SCAN's 56%, TASK's 25% and those of G₀W₀ on r²SCAN 6%, while HISS's were 8% too wide, DD-PBE0's 9% and DD-RSH-CAM's 34%. A measured gap is an extrapolated onset, which leaves out the tail states that set these. HSE06's changes with composition were off by 18% of the measured changes (0.14 eV), within our bar of 50%. With no bar set, for InGaZnO₄ and Ga₂O₃ the root of DD-PBE0's ε∞ was 3 to 5% under the refractive index at 620 to 980 nm, and that ε∞ with the ions' part was 1 and 10% over the static permittivity. The masses and edges weren't checked.", "cell": 1, "structure_in_r²SCAN": {"cube's_side_Å": 13.1555, "positions_Å": ["In 5.002 5.984 10.669", "In 5.148 10.609 9.051", "In 7.158 4.546 8.407", "In 7.595 12.803 7.775", "In 5.139 6.967 3.410", "In 0.823 2.227 3.180", "In 8.359 8.726 3.482", "In 1.707 5.075 11.871", "In 10.049 5.800 8.010", "In 11.685 0.318 5.161", "In 9.222 9.237 12.923", "In 6.944 1.969 5.652", "In 4.040 2.577 11.599", "In 0.342 7.163 6.804", "In 6.008 1.654 0.803", "In 8.582 1.497 2.882", "In 0.019 8.908 3.151", "In 8.868 3.723 0.487", "In 7.764 4.833 3.232", "In 7.137 6.896 0.443", "In 3.748 4.196 1.667", "In 12.998 8.599 12.490", "In 5.168 1.991 8.378", "In 3.533 7.310 0.169", "In 2.492 0.248 9.320", "In 2.081 5.095 4.683", "In 3.020 0.421 1.130", "In 0.094 10.753 10.191", "In 12.469 3.783 5.999", "In 2.273 7.857 9.701", "In 8.479 12.944 12.980", "In 10.404 8.782 9.515", "In 4.512 12.071 6.185", "In 0.417 11.951 1.264", "In 0.694 6.220 1.985", "In 3.144 4.561 8.385", "In 1.636 11.921 4.577", "In 2.741 10.794 11.923", "In 3.615 9.988 1.934", "In 12.434 6.169 10.189", "In 10.423 11.486 2.515", "In 6.309 12.068 2.870", "In 10.520 6.635 1.172", "In 10.790 6.904 4.678", "In 3.812 1.632 3.964", "In 9.277 9.373 6.538", "In 5.817 10.216 12.657", "In 2.437 8.687 4.975", "Ga 0.718 1.740 12.005", "Ga 2.452 10.497 7.798", "Ga 11.451 1.500 0.810", "Ga 11.646 4.242 2.671", "Ga 1.867 1.878 6.617", "Ga 5.066 4.380 5.426", "Ga 7.383 6.703 5.879", "Ga 7.909 10.913 10.273", "Ga 5.840 9.499 5.235", "Ga 0.406 3.228 9.299", "Ga 4.215 7.082 7.003", "Ga 10.396 13.101 10.138", "Zn 12.694 10.248 6.589", "Zn 9.976 2.115 7.833", "Zn 8.092 2.230 10.660", "Zn 11.241 11.639 12.723", "Zn 7.122 7.792 8.816", "Zn 12.831 0.459 8.200", "Zn 8.605 12.184 4.822", "Zn 8.902 5.440 10.911", "Zn 5.659 13.027 11.177", "Zn 10.927 2.947 10.970", "Zn 10.527 11.839 7.752", "Zn 9.514 4.134 5.527", "O 3.183 2.525 7.818", "O 2.405 7.728 6.845", "O 0.811 1.593 10.126", "O 7.501 8.602 5.707", "O 7.102 1.199 12.048", "O 10.999 9.969 7.653", "O 7.221 8.734 12.684", "O 1.423 0.288 7.487", "O 12.074 4.091 9.939", "O 8.786 5.819 12.839", "O 7.368 3.044 1.821", "O 5.769 0.552 6.896", "O 11.001 8.165 13.022", "O 1.550 7.028 3.861", "O 10.463 6.663 9.970", "O 6.886 2.616 9.286", "O 12.134 5.251 1.184", "O 4.781 0.554 2.410", "O 8.388 5.360 6.713", "O 11.153 0.457 7.171", "O 0.793 5.180 6.312", "O 6.953 6.094 9.925", "O 4.657 11.234 11.156", "O 9.001 7.966 8.111", "O 9.720 4.717 2.144", "O 1.337 0.061 2.899", "O 3.013 6.652 11.342", "O 5.227 11.123 4.388", "O 5.380 10.961 1.402", "O 12.152 9.034 10.503", "O 2.260 2.794 5.027", "O 2.756 2.394 2.223", "O 12.921 10.829 12.611", "O 11.399 6.702 6.682", "O 5.332 6.449 12.652", "O 10.136 8.947 4.684", "O 9.617 11.120 0.607", "O 0.696 10.406 8.173", "O 8.846 7.928 1.598", "O 12.856 1.962 4.971", "O 0.185 6.454 11.973", "O 9.126 12.076 9.221", "O 10.104 0.042 3.837", "O 11.657 12.883 1.226", "O 6.815 9.497 9.651", "O 4.434 4.029 10.098", "O 4.504 8.075 5.302", "O 4.269 1.084 10.071", "O 6.404 5.884 2.076", "O 9.207 3.444 11.684", "O 8.807 11.480 6.559", "O 5.387 2.823 4.486", "O 2.398 5.539 0.762", "O 10.666 3.729 7.033", "O 11.962 12.375 9.487", "O 12.869 11.810 5.384", "O 5.936 3.577 6.956", "O 8.465 10.928 3.300", "O 0.799 8.199 1.210", "O 8.377 3.100 4.401", "O 6.101 6.873 7.329", "O 2.479 11.480 0.823", "O 6.277 5.628 4.780", "O 2.693 10.623 5.966", "O 1.552 4.596 9.716", "O 8.449 1.347 6.941", "O 6.290 8.745 3.450", "O 1.141 0.596 0.175", "O 12.064 2.468 2.268", "O 1.695 12.047 10.635", "O 9.372 9.915 10.908", "O 4.926 3.413 0.196", "O 3.705 5.265 6.341", "O 7.306 0.375 4.254", "O 2.008 10.101 3.386", "O 8.703 6.521 4.306", "O 9.996 1.677 9.722", "O 4.424 0.772 12.744", "O 1.542 9.229 11.178", "O 7.429 0.168 1.563", "O 0.318 2.671 7.556", "O 11.823 7.277 2.930", "O 3.849 6.519 8.825", "O 0.500 7.149 8.866", "O 5.702 10.479 6.912", "O 0.152 8.809 5.397", "O 10.246 13.049 11.917", "O 11.191 4.679 4.460", "O 9.627 1.725 1.011", "O 3.624 11.951 8.207", "O 12.115 2.195 12.377", "O 7.303 11.557 11.936", "O 9.058 4.470 9.234", "O 3.792 7.913 2.160", "O 12.336 10.687 2.546", "O 3.907 5.060 3.564", "O 3.882 9.311 12.966", "O 2.053 3.064 12.203", "O 0.615 4.394 3.231", "O 6.538 12.224 9.437", "O 3.102 0.192 5.266", "O 3.459 9.347 8.856"], "greatest_shear_stress_from_being_held_cubic_GPa": 1.4}, "network_in_r²SCAN": {"percent_of_atoms_by_their_number_of_bonds": {"In": {"4": 6, "5": 50, "6": 44}, "Ga": {"4": 50, "5": 50}, "Zn": {"4": 75, "5": 17, "6": 8}, "O": {"3": 43, "4": 57}}, "bonds'_quartiles_Å": {"In–O": [2.102, 2.152, 2.213], "Ga–O": [1.854, 1.886, 1.942], "Zn–O": [1.94, 1.991, 2.11]}, "percent_of_linked_polyhedra_that_share": {"a corner": 77, "an edge": 22, "a face": 1}, "radius_of_a_cell's_widest_void_to_the_nuclei_Å": 2.5, "Bragg_strength": 0.19, "percent_of_crystal-like_atoms": 11, "mean_Bader_charges_e": {"In": 1.93, "Ga": 1.94, "Zn": 1.31, "O": -1.29}}, "edge_states_in_HSE06": {"highest_filled": {"atoms_that_it_is_spread_over": 16, "percent_on": {"In": 4, "Ga": 0, "Zn": 8, "O": 88}}, "lowest_empty": {"atoms_that_it_is_spread_over": 155, "percent_on": {"In": 37, "Ga": 5, "Zn": 6, "O": 52}}}, "warnings_on_these_values": ["permittivities: soft_polar_mode"], "values": {"gap, in eV": {"r²SCAN": 1.07, "TASK": 1.95, "HSE06": 2.11, "HISS": 2.98, "DD-PBE0": 2.86, "DD-RSH-CAM": 3.59, "G₀W₀ on r²SCAN": 2.37}, "valence edge against a reference at the O atoms, in eV": {"r²SCAN": -10.23, "TASK": -10.72, "HSE06": -11.01, "HISS": -12.0, "DD-PBE0": -11.47, "DD-RSH-CAM": -12.24}, "conduction edge against a reference at the O atoms, in eV": {"r²SCAN": -9.16, "TASK": -8.77, "HSE06": -8.91, "HISS": -9.02, "DD-PBE0": -8.61, "DD-RSH-CAM": -8.64}, "electron's effective mass, in m₀": {"r²SCAN": 0.21, "TASK": 0.262, "HSE06": 0.234}, "optical permittivity ε∞": {"r²SCAN": 4.32, "DD-PBE0": 3.91}, "ions' part of the static permittivity": {"r²SCAN": 12.6}, "density, in g/cm³": {"r²SCAN": 6.39}, "mean In–O bond, in Å": {"r²SCAN": 2.169}, "mean Ga–O bond, in Å": {"r²SCAN": 1.911}, "mean Zn–O bond, in Å": {"r²SCAN": 2.03}, "mean number of bonds of In": {"r²SCAN": 5.38}, "mean number of bonds of Ga": {"r²SCAN": 4.5}, "mean number of bonds of Zn": {"r²SCAN": 4.33}, "mean number of bonds of O": {"r²SCAN": 3.57}}, "ageing_in_r²SCAN": {"trials": 378, "of_which_lowered_the_cell": 0, "lower_forms_taken": 0, "each_cell's_fall_in_energy_eV": [0.0], "like_trials_afterwards_at_random_sites": 24, "falls_of_over_0.04_eV_in_those": []}, "note_on_the_runs": "A run of the ageing, or of its test, holds dozens to hundreds of relaxations, of which only the longest gives the steps and atoms below. A figure in a warning there is one run's.", "run_times": ["anneals by molecular dynamics, and relaxations with a learned potential, and not DFT, 7 runs (174 atoms): 132 to 1,214 s each on one shared H100.", "r²SCAN relaxation of the atoms and the volume, in our DFT code (174 atoms): 12 s on one H200.", "r²SCAN relaxations that age the cell, in our DFT code, 2 runs (175 atoms): 389 to 1,213 s each on one H200.", "permittivities by perturbation theory, in r²SCAN and then DD-PBE0, in our DFT code (174 atoms): 188 s on one H200.", "single points in r²SCAN, TASK, HSE06, HISS, DD-PBE0, DD-RSH-CAM, with the search for lower states, in our DFT code (174 atoms): 206 s on one H200.", "G₀W₀ on r²SCAN, in our DFT code (174 atoms): 42 s on one H200.", "effective masses by perturbation theory, in r²SCAN, TASK and HSE06, in our DFT code (174 atoms): 26 s on one H200.", "r²SCAN relaxations that test the cell's ageing, in our DFT code (173 atoms): 103 s on one H200."]}